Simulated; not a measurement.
{"series": "On the (110) face of a rutile difluoride, a metal atom takes 1 OCH₃ in exchange for the surface's halide", "what_changes": "the compound", "about": "These values are gathered from the members' own records, and the series may have further members that aren't given here. A pair of members is compared in the methods that have both. The methods disagree on it if two put it in opposite orders, each by more than any stated margin, and it's otherwise too close to tell if one is within that margin. Signs are counted likewise. A percentage is null where the mean size is within the margin. Agreement between methods doesn't show that they're right.", "quantities": [{"quantity": "the energy to take up the last ligand from its acid, in eV", "methods_and_checks": ["A model of a step in thermal atomic layer etching. Materials and reagents are varied systematically, so this pair needn't be a known or workable etch. Each value is the energy of its equation's right side less the left, so a large positive one is a very unfavourable step. What isn't in square brackets is a gas. Each gas is the one written molecule, though some would condense or form dimers, as those of Al and Ga do strongly. Plane-wave PAW DFT, with no zero-point terms. Learned potentials proposed the structures, r²SCAN+rVV10 converged them, and any other method is a single point on those. RPBE has no dispersion term, so can put a state that dispersion binds, as it does a large adsorbed molecule, far too high. This sort missed our check against the temperatures at which chlorosilanes and TiCl₄ begin to etch fluoride powders, which tests only an order. Over 17 cases, the energy of an atom's whole removal from one flat face in r²SCAN+rVV10 put 28 of 38 like pairs (74%) in the measured order, where the mark was 75% and chance gives 50%. Those cases rest on seven slabs, and no other ligand or sort of surface was tested. With two or more ligands on the atom, one search alone can miss a far lower form. "], "members": [{"member": "MgF₂", "note": "[surface] + CH₃OH → [Mg with 1 OCH₃] + HF.", "r²SCAN+rVV10": 0.65, "HSE06-D3(BJ)": 0.59, "rev-vdW-DF2": 0.63, "RPBE": 0.93, "ωB97M-V": 0.61}, {"member": "NiF₂", "note": "[surface] + CH₃OH → [Ni with 1 OCH₃] + HF.", "r²SCAN+rVV10": -0.07, "HSE06-D3(BJ)": 0.02, "rev-vdW-DF2": -0.23, "RPBE": 0.2, "ωB97M-V": -0.04}, {"member": "ZnF₂", "note": "[surface] + CH₃OH → [Zn with 1 OCH₃] + HF.", "r²SCAN+rVV10": 0.03, "HSE06-D3(BJ)": 0.04, "rev-vdW-DF2": -0.06, "RPBE": 0.29, "ωB97M-V": 0.0}], "agreement": {"margin": 0.03, "all methods but RPBE": {"on_each_member's_sign": {"agree": 1, "disagree": 1, "too_close_to_tell": 1}, "on_each_pair's_order": {"agree": 2, "disagree": 0, "too_close_to_tell": 1}}, "all methods": {"on_each_member's_sign": {"agree": 1, "disagree": 2}, "on_each_pair's_order": {"agree": 2, "disagree": 0, "too_close_to_tell": 1}}, "HSE06-D3(BJ) against r²SCAN+rVV10": {"on_each_member's_sign": {"agree": 1, "disagree": 0, "too_close_to_tell": 2}, "on_each_pair's_order": {"agree": 2, "disagree": 0, "too_close_to_tell": 1}, "mean_difference": 0.0133, "mean_absolute_difference_as_percent_of_the_mean_size": 21.3, "mean_absolute_difference_in_changes_between_members_as_percent_of_their_mean_size": 20.8}, "rev-vdW-DF2 against r²SCAN+rVV10": {"on_each_member's_sign": {"agree": 2, "disagree": 0, "too_close_to_tell": 1}, "on_each_pair's_order": {"agree": 3, "disagree": 0}, "mean_difference": -0.09, "mean_absolute_difference_as_percent_of_the_mean_size": 36.0, "mean_absolute_difference_in_changes_between_members_as_percent_of_their_mean_size": 19.4}, "ωB97M-V against r²SCAN+rVV10": {"on_each_member's_sign": {"agree": 2, "disagree": 0, "too_close_to_tell": 1}, "on_each_pair's_order": {"agree": 3, "disagree": 0}, "mean_difference": -0.0133, "mean_absolute_difference_as_percent_of_the_mean_size": 13.3, "mean_absolute_difference_in_changes_between_members_as_percent_of_their_mean_size": 9.7}, "RPBE against r²SCAN+rVV10": {"on_each_member's_sign": {"agree": 1, "disagree": 1, "too_close_to_tell": 1}, "on_each_pair's_order": {"agree": 3, "disagree": 0}, "mean_difference": 0.27, "mean_absolute_difference_as_percent_of_the_mean_size": 108.0, "mean_absolute_difference_in_changes_between_members_as_percent_of_their_mean_size": 2.8}}}, {"quantity": "the energy for the atom to leave with its ligands, in eV", "methods_and_checks": ["A model of a step in thermal atomic layer etching. Materials and reagents are varied systematically, so this pair needn't be a known or workable etch. Each value is the energy of its equation's right side less the left, so a large positive one is a very unfavourable step. What isn't in square brackets is a gas. Each gas is the one written molecule, though some would condense or form dimers, as those of Al and Ga do strongly. Plane-wave PAW DFT, with no zero-point terms. Learned potentials proposed the structures, r²SCAN+rVV10 converged them, and any other method is a single point on those. RPBE has no dispersion term, so can put a state that dispersion binds, as it does a large adsorbed molecule, far too high. This sort missed our check against the temperatures at which chlorosilanes and TiCl₄ begin to etch fluoride powders, which tests only an order. Over 17 cases, the energy of an atom's whole removal from one flat face in r²SCAN+rVV10 put 28 of 38 like pairs (74%) in the measured order, where the mark was 75% and chance gives 50%. Those cases rest on seven slabs, and no other ligand or sort of surface was tested. With two or more ligands on the atom, one search alone can miss a far lower form. "], "members": [{"member": "MgF₂", "note": "[Mg with 1 OCH₃] → [vacancy] + MgF(OCH₃). In r²SCAN+rVV10 the vacancy can heal by 1.0 eV.", "r²SCAN+rVV10": 6.22, "HSE06-D3(BJ)": 5.99, "rev-vdW-DF2": 5.46, "RPBE": 4.15, "ωB97M-V": 6.0}, {"member": "NiF₂", "note": "[Ni with 1 OCH₃] → [vacancy] + NiF(OCH₃). In r²SCAN+rVV10 the vacancy can heal by 0.9 eV. HSE06-D3(BJ) is less sure here.", "r²SCAN+rVV10": 5.61, "HSE06-D3(BJ)": 5.13, "rev-vdW-DF2": 4.04, "RPBE": 2.37, "ωB97M-V": 5.7}, {"member": "ZnF₂", "note": "[Zn with 1 OCH₃] → [vacancy] + ZnF(OCH₃). In r²SCAN+rVV10 the vacancy can heal by 0.7 eV.", "r²SCAN+rVV10": 4.36, "HSE06-D3(BJ)": 3.91, "rev-vdW-DF2": 3.49, "RPBE": 1.93, "ωB97M-V": 4.24}], "agreement": {"margin": 0.03, "all methods but RPBE": {"on_each_member's_sign": {"agree": 3, "disagree": 0}, "on_each_pair's_order": {"agree": 3, "disagree": 0}}, "all methods": {"on_each_member's_sign": {"agree": 3, "disagree": 0}, "on_each_pair's_order": {"agree": 3, "disagree": 0}}, "HSE06-D3(BJ) against r²SCAN+rVV10": {"on_each_member's_sign": {"agree": 3, "disagree": 0}, "on_each_pair's_order": {"agree": 3, "disagree": 0}, "mean_difference": -0.387, "mean_absolute_difference_as_percent_of_the_mean_size": 7.2, "mean_absolute_difference_in_changes_between_members_as_percent_of_their_mean_size": 13.4}, "rev-vdW-DF2 against r²SCAN+rVV10": {"on_each_member's_sign": {"agree": 3, "disagree": 0}, "on_each_pair's_order": {"agree": 3, "disagree": 0}, "mean_difference": -1.07, "mean_absolute_difference_as_percent_of_the_mean_size": 19.8, "mean_absolute_difference_in_changes_between_members_as_percent_of_their_mean_size": 43.5}, "ωB97M-V against r²SCAN+rVV10": {"on_each_member's_sign": {"agree": 3, "disagree": 0}, "on_each_pair's_order": {"agree": 3, "disagree": 0}, "mean_difference": -0.0833, "mean_absolute_difference_as_percent_of_the_mean_size": 2.7, "mean_absolute_difference_in_changes_between_members_as_percent_of_their_mean_size": 16.7}, "RPBE against r²SCAN+rVV10": {"on_each_member's_sign": {"agree": 3, "disagree": 0}, "on_each_pair's_order": {"agree": 3, "disagree": 0}, "mean_difference": -2.58, "mean_absolute_difference_as_percent_of_the_mean_size": 47.8, "mean_absolute_difference_in_changes_between_members_as_percent_of_their_mean_size": 62.9}}}, {"quantity": "the energy of the whole removal from this site, in eV", "methods_and_checks": ["A model of a step in thermal atomic layer etching. Materials and reagents are varied systematically, so this pair needn't be a known or workable etch. Each value is the energy of its equation's right side less the left, so a large positive one is a very unfavourable step. What isn't in square brackets is a gas. Each gas is the one written molecule, though some would condense or form dimers, as those of Al and Ga do strongly. Plane-wave PAW DFT, with no zero-point terms. Learned potentials proposed the structures, r²SCAN+rVV10 converged them, and any other method is a single point on those. RPBE has no dispersion term, so can put a state that dispersion binds, as it does a large adsorbed molecule, far too high. This sort missed our check against the temperatures at which chlorosilanes and TiCl₄ begin to etch fluoride powders, which tests only an order. Over 17 cases, the energy of an atom's whole removal from one flat face in r²SCAN+rVV10 put 28 of 38 like pairs (74%) in the measured order, where the mark was 75% and chance gives 50%. Those cases rest on seven slabs, and no other ligand or sort of surface was tested. With two or more ligands on the atom, one search alone can miss a far lower form. "], "members": [{"member": "MgF₂", "note": "[surface] + CH₃OH → [vacancy] + MgF(OCH₃) + HF. In r²SCAN+rVV10 the vacancy can heal by 1.0 eV.", "r²SCAN+rVV10": 6.87, "HSE06-D3(BJ)": 6.59, "rev-vdW-DF2": 6.09, "RPBE": 5.08, "ωB97M-V": 6.61}, {"member": "NiF₂", "note": "[surface] + CH₃OH → [vacancy] + NiF(OCH₃) + HF. In r²SCAN+rVV10 the vacancy can heal by 0.9 eV. HSE06-D3(BJ) is less sure here.", "r²SCAN+rVV10": 5.54, "HSE06-D3(BJ)": 5.15, "rev-vdW-DF2": 3.81, "RPBE": 2.58, "ωB97M-V": 5.66}, {"member": "ZnF₂", "note": "[surface] + CH₃OH → [vacancy] + ZnF(OCH₃) + HF. In r²SCAN+rVV10 the vacancy can heal by 0.7 eV.", "r²SCAN+rVV10": 4.39, "HSE06-D3(BJ)": 3.95, "rev-vdW-DF2": 3.42, "RPBE": 2.21, "ωB97M-V": 4.24}], "agreement": {"margin": 0.03, "all methods but RPBE": {"on_each_member's_sign": {"agree": 3, "disagree": 0}, "on_each_pair's_order": {"agree": 3, "disagree": 0}}, "all methods": {"on_each_member's_sign": {"agree": 3, "disagree": 0}, "on_each_pair's_order": {"agree": 3, "disagree": 0}}, "HSE06-D3(BJ) against r²SCAN+rVV10": {"on_each_member's_sign": {"agree": 3, "disagree": 0}, "on_each_pair's_order": {"agree": 3, "disagree": 0}, "mean_difference": -0.37, "mean_absolute_difference_as_percent_of_the_mean_size": 6.6, "mean_absolute_difference_in_changes_between_members_as_percent_of_their_mean_size": 6.5}, "rev-vdW-DF2 against r²SCAN+rVV10": {"on_each_member's_sign": {"agree": 3, "disagree": 0}, "on_each_pair's_order": {"agree": 3, "disagree": 0}, "mean_difference": -1.16, "mean_absolute_difference_as_percent_of_the_mean_size": 20.7, "mean_absolute_difference_in_changes_between_members_as_percent_of_their_mean_size": 38.3}, "ωB97M-V against r²SCAN+rVV10": {"on_each_member's_sign": {"agree": 3, "disagree": 0}, "on_each_pair's_order": {"agree": 3, "disagree": 0}, "mean_difference": -0.0967, "mean_absolute_difference_as_percent_of_the_mean_size": 3.2, "mean_absolute_difference_in_changes_between_members_as_percent_of_their_mean_size": 15.3}, "RPBE against r²SCAN+rVV10": {"on_each_member's_sign": {"agree": 3, "disagree": 0}, "on_each_pair's_order": {"agree": 3, "disagree": 0}, "mean_difference": -2.31, "mean_absolute_difference_as_percent_of_the_mean_size": 41.2, "mean_absolute_difference_in_changes_between_members_as_percent_of_their_mean_size": 47.2}}}, {"quantity": "the energy of the whole removal from the bulk crystal, in eV", "methods_and_checks": ["A model of a step in thermal atomic layer etching. Materials and reagents are varied systematically, so this pair needn't be a known or workable etch. Each value is the energy of its equation's right side less the left, so a large positive one is a very unfavourable step. What isn't in square brackets is a gas. Each gas is the one written molecule, though some would condense or form dimers, as those of Al and Ga do strongly. Plane-wave PAW DFT, with no zero-point terms. Learned potentials proposed the structures, r²SCAN+rVV10 converged them, and any other method is a single point on those. RPBE has no dispersion term, so can put a state that dispersion binds, as it does a large adsorbed molecule, far too high. This sort missed our check against the temperatures at which chlorosilanes and TiCl₄ begin to etch fluoride powders, which tests only an order. Over 17 cases, the energy of an atom's whole removal from one flat face in r²SCAN+rVV10 put 28 of 38 like pairs (74%) in the measured order, where the mark was 75% and chance gives 50%. Those cases rest on seven slabs, and no other ligand or sort of surface was tested. With two or more ligands on the atom, one search alone can miss a far lower form. "], "members": [{"member": "MgF₂", "note": "[Mg's share of the crystal] + CH₃OH → MgF(OCH₃) + HF.", "r²SCAN+rVV10": 5.03, "HSE06-D3(BJ)": 4.87, "rev-vdW-DF2": 4.48, "RPBE": 3.75, "ωB97M-V": 4.83}, {"member": "NiF₂", "note": "[Ni's share of the crystal] + CH₃OH → NiF(OCH₃) + HF.", "r²SCAN+rVV10": 3.57, "HSE06-D3(BJ)": 3.34, "rev-vdW-DF2": 2.29, "RPBE": 1.49, "ωB97M-V": 3.67}, {"member": "ZnF₂", "note": "[Zn's share of the crystal] + CH₃OH → ZnF(OCH₃) + HF.", "r²SCAN+rVV10": 3.21, "HSE06-D3(BJ)": 2.94, "rev-vdW-DF2": 2.5, "RPBE": 1.66, "ωB97M-V": 3.11}], "agreement": {"margin": 0.03, "all methods but RPBE": {"on_each_member's_sign": {"agree": 3, "disagree": 0}, "on_each_pair's_order": {"agree": 2, "disagree": 1}}, "all methods": {"on_each_member's_sign": {"agree": 3, "disagree": 0}, "on_each_pair's_order": {"agree": 2, "disagree": 1}}, "HSE06-D3(BJ) against r²SCAN+rVV10": {"on_each_member's_sign": {"agree": 3, "disagree": 0}, "on_each_pair's_order": {"agree": 3, "disagree": 0}, "mean_difference": -0.22, "mean_absolute_difference_as_percent_of_the_mean_size": 5.6, "mean_absolute_difference_in_changes_between_members_as_percent_of_their_mean_size": 6.0}, "rev-vdW-DF2 against r²SCAN+rVV10": {"on_each_member's_sign": {"agree": 3, "disagree": 0}, "on_each_pair's_order": {"agree": 2, "disagree": 1}, "mean_difference": -0.847, "mean_absolute_difference_as_percent_of_the_mean_size": 21.5, "mean_absolute_difference_in_changes_between_members_as_percent_of_their_mean_size": 40.1}, "ωB97M-V against r²SCAN+rVV10": {"on_each_member's_sign": {"agree": 3, "disagree": 0}, "on_each_pair's_order": {"agree": 3, "disagree": 0}, "mean_difference": -0.0667, "mean_absolute_difference_as_percent_of_the_mean_size": 3.4, "mean_absolute_difference_in_changes_between_members_as_percent_of_their_mean_size": 16.5}, "RPBE against r²SCAN+rVV10": {"on_each_member's_sign": {"agree": 3, "disagree": 0}, "on_each_pair's_order": {"agree": 2, "disagree": 1}, "mean_difference": -1.64, "mean_absolute_difference_as_percent_of_the_mean_size": 41.6, "mean_absolute_difference_in_changes_between_members_as_percent_of_their_mean_size": 44.0}}}, {"quantity": "the energy to take up the last ligand from another reagent, in eV", "methods_and_checks": ["A model of a step in thermal atomic layer etching. Materials and reagents are varied systematically, so this pair needn't be a known or workable etch. Each value is the energy of its equation's right side less the left, so a large positive one is a very unfavourable step. What isn't in square brackets is a gas. Each gas is the one written molecule, though some would condense or form dimers, as those of Al and Ga do strongly. Plane-wave PAW DFT, with no zero-point terms. Learned potentials proposed the structures, r²SCAN+rVV10 converged them, and any other method is a single point on those. RPBE has no dispersion term, so can put a state that dispersion binds, as it does a large adsorbed molecule, far too high. This sort missed our check against the temperatures at which chlorosilanes and TiCl₄ begin to etch fluoride powders, which tests only an order. Over 17 cases, the energy of an atom's whole removal from one flat face in r²SCAN+rVV10 put 28 of 38 like pairs (74%) in the measured order, where the mark was 75% and chance gives 50%. Those cases rest on seven slabs, and no other ligand or sort of surface was tested. With two or more ligands on the atom, one search alone can miss a far lower form. "], "members": [{"member": "MgF₂", "note": "[surface] + Si(CH₃)₃(OCH₃) → [Mg with 1 OCH₃] + SiF(CH₃)₃.", "r²SCAN+rVV10": 0.11, "HSE06-D3(BJ)": 0.08, "rev-vdW-DF2": 0.12, "RPBE": 0.32, "ωB97M-V": 0.09}, {"member": "NiF₂", "note": "[surface] + Si(CH₃)₃(OCH₃) → [Ni with 1 OCH₃] + SiF(CH₃)₃.", "r²SCAN+rVV10": -0.62, "HSE06-D3(BJ)": -0.49, "rev-vdW-DF2": -0.73, "RPBE": -0.41, "ωB97M-V": -0.55}, {"member": "ZnF₂", "note": "[surface] + Si(CH₃)₃(OCH₃) → [Zn with 1 OCH₃] + SiF(CH₃)₃.", "r²SCAN+rVV10": -0.52, "HSE06-D3(BJ)": -0.46, "rev-vdW-DF2": -0.57, "RPBE": -0.33, "ωB97M-V": -0.52}], "agreement": {"margin": 0.03, "all methods but RPBE": {"on_each_member's_sign": {"agree": 3, "disagree": 0}, "on_each_pair's_order": {"agree": 2, "disagree": 0, "too_close_to_tell": 1}}, "all methods": {"on_each_member's_sign": {"agree": 3, "disagree": 0}, "on_each_pair's_order": {"agree": 2, "disagree": 0, "too_close_to_tell": 1}}, "HSE06-D3(BJ) against r²SCAN+rVV10": {"on_each_member's_sign": {"agree": 3, "disagree": 0}, "on_each_pair's_order": {"agree": 2, "disagree": 0, "too_close_to_tell": 1}, "mean_difference": 0.0533, "mean_absolute_difference_as_percent_of_the_mean_size": 17.6, "mean_absolute_difference_in_changes_between_members_as_percent_of_their_mean_size": 21.9}, "rev-vdW-DF2 against r²SCAN+rVV10": {"on_each_member's_sign": {"agree": 3, "disagree": 0}, "on_each_pair's_order": {"agree": 3, "disagree": 0}, "mean_difference": -0.05, "mean_absolute_difference_as_percent_of_the_mean_size": 13.6, "mean_absolute_difference_in_changes_between_members_as_percent_of_their_mean_size": 16.4}, "ωB97M-V against r²SCAN+rVV10": {"on_each_member's_sign": {"agree": 3, "disagree": 0}, "on_each_pair's_order": {"agree": 2, "disagree": 0, "too_close_to_tell": 1}, "mean_difference": 0.0167, "mean_absolute_difference_as_percent_of_the_mean_size": 7.2, "mean_absolute_difference_in_changes_between_members_as_percent_of_their_mean_size": 12.3}, "RPBE against r²SCAN+rVV10": {"on_each_member's_sign": {"agree": 3, "disagree": 0}, "on_each_pair's_order": {"agree": 3, "disagree": 0}, "mean_difference": 0.203, "mean_absolute_difference_as_percent_of_the_mean_size": 48.8, "mean_absolute_difference_in_changes_between_members_as_percent_of_their_mean_size": 2.7}}}, {"quantity": "the energy of the whole removal from this site by that reagent, in eV", "methods_and_checks": ["A model of a step in thermal atomic layer etching. Materials and reagents are varied systematically, so this pair needn't be a known or workable etch. Each value is the energy of its equation's right side less the left, so a large positive one is a very unfavourable step. What isn't in square brackets is a gas. Each gas is the one written molecule, though some would condense or form dimers, as those of Al and Ga do strongly. Plane-wave PAW DFT, with no zero-point terms. Learned potentials proposed the structures, r²SCAN+rVV10 converged them, and any other method is a single point on those. RPBE has no dispersion term, so can put a state that dispersion binds, as it does a large adsorbed molecule, far too high. This sort missed our check against the temperatures at which chlorosilanes and TiCl₄ begin to etch fluoride powders, which tests only an order. Over 17 cases, the energy of an atom's whole removal from one flat face in r²SCAN+rVV10 put 28 of 38 like pairs (74%) in the measured order, where the mark was 75% and chance gives 50%. Those cases rest on seven slabs, and no other ligand or sort of surface was tested. With two or more ligands on the atom, one search alone can miss a far lower form. "], "members": [{"member": "MgF₂", "note": "[surface] + Si(CH₃)₃(OCH₃) → [vacancy] + MgF(OCH₃) + SiF(CH₃)₃. In r²SCAN+rVV10 the vacancy can heal by 1.0 eV.", "r²SCAN+rVV10": 6.32, "HSE06-D3(BJ)": 6.08, "rev-vdW-DF2": 5.58, "RPBE": 4.46, "ωB97M-V": 6.09}, {"member": "NiF₂", "note": "[surface] + Si(CH₃)₃(OCH₃) → [vacancy] + NiF(OCH₃) + SiF(CH₃)₃. In r²SCAN+rVV10 the vacancy can heal by 0.9 eV. HSE06-D3(BJ) is less sure here.", "r²SCAN+rVV10": 4.99, "HSE06-D3(BJ)": 4.64, "rev-vdW-DF2": 3.31, "RPBE": 1.96, "ωB97M-V": 5.15}, {"member": "ZnF₂", "note": "[surface] + Si(CH₃)₃(OCH₃) → [vacancy] + ZnF(OCH₃) + SiF(CH₃)₃. In r²SCAN+rVV10 the vacancy can heal by 0.7 eV.", "r²SCAN+rVV10": 3.84, "HSE06-D3(BJ)": 3.45, "rev-vdW-DF2": 2.92, "RPBE": 1.6, "ωB97M-V": 3.73}], "agreement": {"margin": 0.03, "all methods but RPBE": {"on_each_member's_sign": {"agree": 3, "disagree": 0}, "on_each_pair's_order": {"agree": 3, "disagree": 0}}, "all methods": {"on_each_member's_sign": {"agree": 3, "disagree": 0}, "on_each_pair's_order": {"agree": 3, "disagree": 0}}, "HSE06-D3(BJ) against r²SCAN+rVV10": {"on_each_member's_sign": {"agree": 3, "disagree": 0}, "on_each_pair's_order": {"agree": 3, "disagree": 0}, "mean_difference": -0.327, "mean_absolute_difference_as_percent_of_the_mean_size": 6.5, "mean_absolute_difference_in_changes_between_members_as_percent_of_their_mean_size": 6.0}, "rev-vdW-DF2 against r²SCAN+rVV10": {"on_each_member's_sign": {"agree": 3, "disagree": 0}, "on_each_pair's_order": {"agree": 3, "disagree": 0}, "mean_difference": -1.11, "mean_absolute_difference_as_percent_of_the_mean_size": 22.0, "mean_absolute_difference_in_changes_between_members_as_percent_of_their_mean_size": 37.9}, "ωB97M-V against r²SCAN+rVV10": {"on_each_member's_sign": {"agree": 3, "disagree": 0}, "on_each_pair's_order": {"agree": 3, "disagree": 0}, "mean_difference": -0.06, "mean_absolute_difference_as_percent_of_the_mean_size": 3.3, "mean_absolute_difference_in_changes_between_members_as_percent_of_their_mean_size": 15.7}, "RPBE against r²SCAN+rVV10": {"on_each_member's_sign": {"agree": 3, "disagree": 0}, "on_each_pair's_order": {"agree": 3, "disagree": 0}, "mean_difference": -2.38, "mean_absolute_difference_as_percent_of_the_mean_size": 47.1, "mean_absolute_difference_in_changes_between_members_as_percent_of_their_mean_size": 47.2}}}]}